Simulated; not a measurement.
{"formula": "Zn3SeS2", "space_group": "Cc", "property": "second-order optical susceptibility", "method": {"name": "r²SCAN perturbation theory to third order, for the electrons at low frequency with the ions held", "program": "The DFT code, with our own scripts for the figures over directions", "known_error": "In our tests on 17 crystals with gaps over 1.5 eV in r²SCAN, a main entry was typically 15% from the one measured with infrared light and at worst 3 times it, in NaNO₂, and small entries were far rougher."}, "notes": ["The response has local fields but no excitons, and keeps r²SCAN's own gap, which is about 2.4 eV on its k-mesh, though a mesh can miss the band edges.", "d is half of χ⁽²⁾, in Voigt's notation with x along a, y along b and z normal to both. Symmetry, and Kleinman's at low frequency, gives the entries that aren't listed, and all change sign in the inverted crystal.", "A powder's d is Kurtz and Perry's root mean square over orientations, which ignores phase matching. The largest d is a size, without its sign.", "The remaining notes are on the crystal's structure and ground state.", "The gap in r²SCAN is typically 20 to 30% too narrow, by our tests."], "structure": {"cell": {"a": 6.712, "b": 11.63, "c": 6.71, "beta": 109.46}, "sites": [["Zn", "4a", 0, 0.0828, 0], ["Zn", "4a", 0.0152, 0.2437, 0.5009], ["Zn", "4a", 0.0183, 0.4102, 0.0132], ["Se", "4a", 0.386, 0.0848, 0.1288], ["S", "4a", 0.3857, 0.2524, 0.6301], ["S", "4a", 0.3865, 0.417, 0.1297]], "relaxed_in": "r²SCAN", "starting_structure": "a calculated one from the Alexandria database"}, "values": {"powder_d_pm_per_V": 11.2, "largest_d_with_pump_and_harmonic_polarised_alike_pm_per_V": 15.3, "light_polarised_for_that_d": "along z", "d_pm_per_V": {"d33": -15.3, "d12": -10.7, "d11": 10.7, "d32": 7.66, "d31": 7.6, "d13": -0.02}, "refractive_indices_for_light_polarised": {"at θ = 85° from z and φ = 0° from x": 2.397, "along b": 2.398, "at θ = 5° from z and φ = 180° from x": 2.399}, "miller_ratio_pm_per_V": 0.104}, "ground_state": {"method": "r²SCAN", "program": "dft", "energy_above_hull_meV_per_atom": 6, "magnetic_order": "none"}, "notes_on_the_results": {"notes": ["Miller's ratio is the powder's d over the cube of the mean linear susceptibility. The run bounds its own numerical error at 0.01 pm/V in an entry of d."]}, "run_times": {"this_property": ["r²SCAN DFPT Raman tensors and χ⁽²⁾ with their ground state (12 atoms, 4×4×4 k-mesh, 6×6×6 k-mesh for the density and further k-points of its own for the field's response): 8.2 min on 16 vCPUs (AMD EPYC)."]}}